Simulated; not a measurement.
{"formula": "AgC2N2H4S", "space_group": "P-1", "property": "effective masses", "method": {"name": "r²SCAN+rVV10 without spin–orbit coupling or phonons, as the bare bands' conductivity masses, averaged over each edge's carriers at 300 K", "program": "The DFT code and BoltzTraP2 26.3.1", "known_error": "In our tests against HSE06 with spin–orbit coupling, r²SCAN's mean masses were 8% off for the electrons of 12 semiconductors and 13% off for the holes of nine, which were mostly too light."}, "notes": ["A carrier's mass is the harmonic mean over directions.", "The distance to the next band is the least at one k-point, among the states within 0.1 eV of the edge.", "Coordinates of k are in the reciprocal axes of the conventional cell.", "The remaining notes are on the crystal's structure and ground state.", "r²SCAN+rVV10 puts Cu's and Ag's filled d levels too high, so such a compound's gap is typically 0.6 to 1.1 eV too narrow, and can close."], "caution": "Some of these results are doubtful; see the notes after them.", "structure": {"cell": {"a": 5.885, "b": 6.172, "c": 7.075, "alpha": 65.88, "beta": 78.5, "gamma": 83.37}, "sites": [["Ag", "2i", 0.0638, 0.2231, 0.1071], ["C", "2i", 0.3815, 0.0128, 0.5626], ["C", "2i", 0.3901, 0.7207, 0.1207], ["N", "2i", 0.2638, 0.7861, 0.6732], ["N", "2i", 0.4197, 0.2763, 0.9702], ["H", "2i", 0.2324, 0.7261, 0.5663], ["H", "2i", 0.2702, 0.1403, 0.4569], ["H", "2i", 0.3692, 0.6609, 0.7639], ["H", "2i", 0.4001, 0.0816, 0.6785], ["S", "2i", 0.1247, 0.7085, 0.2472]], "relaxed_in": "r²SCAN+rVV10", "starting_structure": "a measured one from the Crystallography Open Database"}, "values": {"electron_mass_mₑ": 1.1, "electron_masses_by_direction_mₑ": {"at 20° from [10−1]": 0.64, "along [111]": 1.1, "at 25° from [1−10]": 4.4}, "electron_density_of_states_mass_mₑ": 2.3, "effective_density_of_conduction_states_at_300_K_per_cm3": 8.8e+19, "conduction_bottom_at": "near k = (0.15, 0.28, 0.03)", "distance_to_the_next_conduction_band_eV": 0.29, "hole_mass_mₑ": 1.4, "hole_masses_by_direction_mₑ": {"at 22° from the normal to the bc plane": 0.8, "at 19° from b": 1.4, "at 15° from [1−11]": 6.2}, "hole_density_of_states_mass_mₑ": 2.5, "effective_density_of_valence_states_at_300_K_per_cm3": 9.9e+19, "valence_top_at": "near k = (−0.45, 0.46, 0.07)", "distance_to_the_next_valence_band_eV": 0.2}, "ground_state": {"method": "r²SCAN+rVV10", "program": "dft", "energy_above_hull_meV_per_atom": 173, "magnetic_order": "none"}, "notes_on_the_results": {"notes": ["HSE06 puts the conduction bottom at zone-boundary point k = (0, 0.5, 0), so the electrons' masses may differ from these.", "HSE06 puts the valence top at zone-boundary point k = (0.5, 0.5, 0), so the holes' masses may differ from these.", "The remaining notes are on the crystal's structure and ground state.", "Its volume ends 6% smaller than in the measured structure from which it began.", "The crystal's strongest bonds, judged by their lengths, formed layers before its relaxation, and now form a three-dimensional network."]}, "run_times": {"this_property": ["r²SCAN+rVV10 single point with band energies, 6 runs (20 atoms, 48 k-points): from 5 s (bands at 2 k-points) to 13 s (bands at 320 k-points) on 16 vCPUs (AMD EPYC), summing to 66 s.", "BoltzTraP2, band interpolation and Boltzmann transport (20 atoms, 4 bands, 659 irreducible k-points): 16 s on 4 vCPUs (AMD EPYC).", "Together these used 19 vCPU-minutes."]}}